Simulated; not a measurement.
{"formula": "MgAs2Te4", "space_group": "R-3m", "property": "band gap", "method": {"name": "HSE06, without phonons or spin–orbit coupling, but for the values that name the coupling", "program": "dft", "known_error": "In our tests on 150 semiconductors to which it gave 1 to 4 eV, HSE06 missed the measured gap by 0.3 eV on average, and was up to about 1 eV too narrow in ionic ones."}, "notes": ["HSE06's band edges were sought on its k-mesh, at points where the ground state's bands lie at or near their edges, and where its own levels pointed to a narrower gap. So a place that symmetry doesn't fix is usually taken from those bands, and is only rough.", "The change that spin–orbit coupling makes to the gap is from HSE06 made self-consistent with it.", "In our tests on 16 gaps under 4 eV, HSE06 with the coupling was 0.2 eV narrower than measured on average, and it can be 1 eV narrower in an ionic crystal.", "Coordinates of k are in the reciprocal axes of the conventional cell."], "structure": {"cell": {"a": 4.106, "c": 40.143}, "sites": [["Mg", "3a", 0, 0, 0], ["As", "6c", 0, 0, 0.423], ["Te", "6c", 0, 0, 0.1276], ["Te", "6c", 0, 0, 0.2904]], "relaxed_in": "r²SCAN+rVV10", "starting_structure": "a calculated one from the Alexandria database"}, "values": {"band_gap_eV": 1.0, "gap_type": "indirect", "valence_top_at": "near k = (0.02, 0.07, 1.22)", "conduction_bottom_at": "near k = (0, 0.45, 0.03)", "least_direct_gap_eV": 1.12, "least_direct_gap_at": "Γ", "band_gap_with_spin_orbit_eV": 0.91, "gap_type_with_spin_orbit": "indirect, but nearly direct", "least_direct_gap_with_spin_orbit_eV": 0.93}, "ground_state": {"method": "r²SCAN+rVV10", "program": "dft", "energy_above_hull_meV_per_atom": 55, "band_gap_eV": 0.78, "band_gap_with_spin_orbit_eV": 0.71, "magnetic_order": "none"}, "run_times": {"this_property": ["HSE06 single point with band energies, 2 runs (7 atoms): 10 s (16 k-points, bands at 2 k-points) and 31 s (100 k-points, bands at 7 k-points) on 16 vCPUs (AMD EPYC).", "HSE06+SOC single point with band energies (7 atoms, 16 k-points, bands at 2 k-points): 64 s on 16 vCPUs (AMD EPYC).", "Together these used 28 vCPU-minutes."]}}